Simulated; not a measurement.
{"formula": "InAsSe3", "space_group": "Cmc2_1", "property": "band gap", "method": {"name": "HSE06, without phonons or spin–orbit coupling, but for the values that name the coupling", "program": "dft", "known_error": "In our tests on 150 semiconductors to which it gave 1 to 4 eV, HSE06 missed the measured gap by 0.3 eV on average, and was up to about 1 eV too narrow in ionic ones."}, "notes": ["HSE06's band edges were sought on its k-mesh, at points where the ground state's bands lie at or near their edges, and where its own levels pointed to a narrower gap. So a place that symmetry doesn't fix is usually taken from those bands, and is only rough.", "In our tests on 16 gaps under 4 eV, HSE06 with the coupling was 0.2 eV narrower than measured on average, and it can be 1 eV narrower in an ionic crystal.", "Coordinates of k are in the reciprocal axes of the conventional cell."], "caution": "The crystal's structure or ground state is in some doubt; see the notes after the results.", "structure": {"cell": {"a": 3.855, "b": 19.414, "c": 6.598}, "sites": [["In", "4a", 0, 0.162, 0], ["As", "4a", 0, 0.3522, 0.0001], ["Se", "4a", 0, 0.0791, 0.3424], ["Se", "4a", 0, 0.2502, 0.6535], ["Se", "4a", 0, 0.4164, 0.3236]], "relaxed_in": "r²SCAN+rVV10", "starting_structure": "a calculated one from the Alexandria database"}, "values": {"band_gap_eV": 1.22, "gap_type": "indirect", "valence_top_at": "near k = (0.2, 1, 0)", "conduction_bottom_at": "near k = (0, 0.33, 0)", "least_direct_gap_eV": 1.77, "least_direct_gap_at": "near k = (0, 0.33, 0)", "band_gap_with_spin_orbit_eV": 1.12}, "ground_state": {"method": "r²SCAN+rVV10", "program": "dft", "energy_above_hull_meV_per_atom": 4, "band_gap_eV": 0.95, "magnetic_order": "none"}, "notes_on_the_results": {"notes": ["The gap with spin–orbit coupling is HSE06's, less the 0.10 eV that the coupling takes from the gap in r²SCAN on this structure.", "The remaining notes are on the crystal's structure and ground state.", "The crystal's relaxation moved far from the starting structure."]}, "run_times": {"this_property": ["HSE06 single point with band energies (10 atoms, 80 k-points, bands at 6 k-points): 71 s on 16 vCPUs (AMD EPYC).", "r²SCAN single point, 2 runs (10 atoms): 11 s (36 k-points) and 25 s (144 k-points) on 4 vCPUs (AMD EPYC).", "r²SCAN single point with band energies, 3 runs (10 atoms, 36 k-points): from 12 s (bands at 35 k-points) to 18 s (bands at 66 k-points) on 4 vCPUs (AMD EPYC), summing to 42 s.", "r²SCAN+SOC single point with band energies (10 atoms, 36 k-points, with a search for the band edges over many further k-points): 45 s on 16 vCPUs (AMD EPYC).", "Together these used 36 vCPU-minutes.", "Of these, the runs added for a study of the band edges with spin–orbit coupling (methods run: r²SCAN, r²SCAN+SOC) used 17 vCPU-minutes.", "A calculation may also rest on runs that weren't added for it."]}}